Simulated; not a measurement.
{"material": "I4/mmm In(001) on P-42₁m BaS₃(001)", "family": "metals on semiconductors and insulators", "design": {"substrate": "BaS3", "film": "In", "fit": 1}, "method": "One abrupt interface between two stoichiometric slabs in vacuum, at 0 K, with the film strained to the substrate. Indices are on the axes of each space group's standard setting. Each crystal was relaxed beforehand in r²SCAN+rVV10 in VASP. The learned potential PET-MAD ranked its faces and endings, and with D3 chose the arrangement, and but for magnetic metals and some other magnets set the film's thinning and inner displacements and each slab's far face, which DFT holds as they are. r²SCAN+rVV10 in our DFT code (PAW, 480 eV, dipole correction) relaxed up to 6 Å on each side of the interface, and the same atoms of each slab alone, for up to three pairs of endings. The values are those of the pair with the highest work of separation less the cost of its two cuts, which is the potential's less what the bare slabs gain in DFT. Band edges are those of the unstrained bulk crystals in HSE06, plus any spin–orbit shift from r²SCAN in VASP, lined up by the atoms' potentials in each slab's middle, and followed to the interface along any field there.", "check_against_measurements": {"summary": "The barriers were compared with published measurements on 249 pairs, whatever face was measured and with a pair's two barriers related by its measured gap, and were 0.45 eV off for electrons and 0.53 for holes (root mean square), with the largest misses on wide gaps. Their differences between two substrates under one metal beat predicting none, though for electrons only narrowly without the gaps of over 5 eV, but those between two metals on one substrate didn't: they were 0.44 eV off against 0.38, though 70% of those measured at 0.2 eV or more had the right sign. The works were compared with those of 62 pairs, mostly from liquid drops on ceramics or glass and then raised by 28% (the median by which the solid metals' calculated surface energies exceed their liquids' measured surface tensions), and were 0.76 J/m² too high on average, most of all on nitrides, SiC and diamond, and their differences were worse than predicting none (1.04 against 0.54 J/m²). The dipole is unchecked. Where two metals' barriers were calculated to differ by 0.65 eV or more, the measured difference was typically a third of that, so a ranking of metals is the calculation's, and may not hold in real contacts. The 25 electron barriers that were calculated at 0.6 eV or less, with 1.5 eV or more for holes, were 0.5 eV too low on average. About a fifth of the library was added after this comparison: most of its magnets, ordered alloys and semimetals, every crystal of over 24 atoms, and those with Pr, Nd or a noble gas. Eleven electron barriers with those metals, seven of them Cr's, were then 0.77 eV off, or 0.43 without Cr on BN, which was 2.2 eV too low. Three more were stopped unfinished.", "properties": {"electron barrier": {"bar": "missed, with an error in a change of substrate of 0.63 eV, against a bar of 0.40 and 1.31 for predicting no change", "least_change_taken_as_resolved": "0.65 eV"}, "hole barrier": {"bar": "missed, with an error in a change of substrate of 0.80 eV, against a bar of 0.40 and 1.71 for predicting no change", "least_change_taken_as_resolved": "0.8 eV"}}, "failed": {"a barrier's change between two metals on one substrate": "an error of 0.44 eV, against a bar of 0.40 and 0.38 for predicting no change", "work of separation": "an error in a change of 1.04 J/m², against a bar of 0.45 and 0.54 for predicting no change"}}, "warnings": ["Nothing tests how far the two crystals would react in time, or whether this interface could be grown. Other faces, endings or oxygen contents can give very different values."], "caution": "Some of these results are doubtful; see the notes after them.", "substrate": {"formula": "BaS3", "space_group": "P-42_1m", "face": "(001)", "cells_in_the_ending": 1, "outer_planes_before_relaxing": "S₂, S at 1.1 Å, Ba₂ at 2.0 Å, S at 2.9 Å (the cut goes through a plane of S₄, and leaves it partly filled, with S₂)", "on_the_relaxed_bare_face": "each element's outermost atom lies at a depth of 0.0 Å for S and 1.8 Å for Ba", "hse06_gap_eV": 2.45, "r2scan_rvv10_gap_without_spin_orbit_coupling_eV": 1.77, "spin_orbit_coupling_included": true, "bare_ionisation_energy_eV": 6.48, "bare_electron_affinity_eV": 4.03}, "film": {"formula": "In", "space_group": "I4/mmm", "face": "(001)", "cells_in_the_ending": 1, "outer_planes_before_relaxing": "In, In at 2.4 Å", "note": "The lattice lengths are the unstrained crystal's, and the bare levels the strained film's.", "bare_work_function_eV": 3.9}, "fit": "9 cells of In(001) on 2 of BaS₃(001), with [010] along [110], in 94.4 Å² and 125 atoms; the film is strained by −2.1% and −2.1% in the plane and +4.7% along its normal", "values": {"electron_barrier_eV": 0.76, "hole_barrier_eV": 1.69, "work_of_separation_J_per_m2": 0.84, "shortest_distance_across_A": 2.62, "interface_dipole_eV": -0.89}, "standard_errors": {}, "definitions": {"electron_barrier_eV": "The substrate's conduction edge less the Fermi level.", "hole_barrier_eV": "The Fermi level less the substrate's valence edge.", "work_of_separation_J_per_m2": "The energy to part the interface into two relaxed slabs, with the film still strained.", "shortest_distance_across_A": "The shortest distance between an atom of the substrate and one of the film.", "interface_dipole_eV": "How far joining raises the film's levels against the substrate's, from where a common vacuum level puts them."}, "search": ["the learned potential PET-MAD, with D3's dispersion, relaxed 32 placings, and has a work of separation of 0.86 J/m² for this one", "BaS₃ ends, before relaxing and in one cell of its face, in S₂, S at 1.1 Å, Ba₂ at 2.0 Å, S at 2.9 Å (the cut goes through a plane of S₄, and leaves it partly filled, with S₂)"], "other_endings": [], "bonding": "shortest distance across 2.62 Å (In–S, the film's atom first); contacts within 1.17 times their covalent radii and 0.7 Å of both atoms' shortest: In–S 9.5 per nm² at 2.62–2.82 Å", "structure": {"cell_A": [[6.869, 6.869, 0.0], [-6.869, 6.869, 0.0], [0.0, 0.0, 46.08]], "symbols": "S S S Ba Ba S S S S S S Ba Ba S S S S S S Ba Ba S S S S S S Ba Ba S S S S S S Ba Ba S S S S S S Ba Ba S S S S S S Ba Ba S S S S S S Ba Ba S S S S S S Ba Ba S S S S S S Ba Ba S S S In In In In In In In In In In In In In In In In In In In In In In In In In In In In In In In In In In In In In In In In In In In In In", "substrate_atoms": 80, "positions_from_the_learned_potential_A": [[1.2, 4.65, 6.84], [-1.22, 9.1, 6.83], [-0.01, 3.44, 8.0], [-0.0, 0.01, 8.69], [3.43, 3.44, 8.69], [-3.43, 6.87, 9.56], [-4.67, 8.11, 10.66], [4.67, 5.63, 10.66], [1.24, 4.68, 10.92], [-1.25, 9.06, 10.93], [-0.0, 3.43, 12.04], [0.0, 0.0, 12.9], [3.43, 3.43, 12.9], [-3.43, 6.87, 13.77], [-4.67, 8.1, 14.89], [4.67, 5.64, 14.89], [1.23, 4.67, 15.08], [-1.23, 9.07, 15.08], [0.0, 3.43, 16.2], [0.0, 0.0, 17.07], [3.43, 3.43, 17.07], [-3.43, 6.87, 17.93], [-4.67, 8.1, 19.05], [4.67, 5.64, 19.05], [1.23, 4.67, 19.24], [-1.23, 9.07, 19.24], [0.0, 3.43, 20.37], [0.0, 0.0, 21.23], [3.43, 3.43, 21.23], [-3.41, 6.85, 22.16], [-4.69, 8.1, 23.23], [4.69, 5.61, 23.2], [1.21, 4.71, 23.44], [-1.23, 9.02, 23.46], [-0.02, 3.45, 24.54], [6.83, 6.84, 25.33], [3.43, 3.45, 25.26], [-3.44, 6.94, 26.45], [-4.81, 8.3, 27.25], [4.84, 5.35, 27.29], [1.2, 11.52, 6.84], [-1.22, 2.23, 6.83], [-0.01, 10.31, 8.0], [-0.0, 6.88, 8.69], [-3.44, 3.44, 8.69], [3.44, 6.87, 9.56], [2.2, 8.11, 10.66], [-2.19, 5.63, 10.66], [1.24, 11.54, 10.92], [-1.25, 2.19, 10.93], [-0.0, 10.3, 12.04], [0.0, 6.87, 12.9], [3.43, 10.3, 12.9], [3.43, 6.87, 13.77], [2.2, 8.1, 14.89], [-2.2, 5.64, 14.89], [1.23, 11.53, 15.08], [-1.23, 2.2, 15.08], [0.0, 10.3, 16.2], [0.0, 6.87, 17.07], [3.43, 10.3, 17.07], [3.43, 6.87, 17.93], [2.2, 8.1, 19.05], [-2.2, 5.64, 19.05], [1.23, 11.53, 19.24], [-1.23, 2.2, 19.24], [0.0, 10.3, 20.37], [0.0, 6.87, 21.23], [3.43, 10.3, 21.23], [3.41, 6.9, 22.16], [2.2, 8.11, 23.35], [-2.19, 5.62, 23.33], [1.27, 11.52, 23.49], [-1.27, 2.19, 23.46], [0.01, 10.27, 24.57], [0.02, 6.88, 25.48], [-3.39, 3.45, 25.47], [3.51, 6.75, 26.46], [1.1, 9.33, 27.75], [-0.96, 4.44, 27.67], [-1.22, 2.93, 39.25], [1.07, 2.93, 36.82], [-1.22, 2.94, 34.4], [0.99, 3.01, 31.85], [-1.5, 2.35, 29.33], [1.07, 5.22, 39.25], [3.36, 5.22, 36.82], [1.07, 5.23, 34.4], [3.34, 5.28, 32.03], [1.0, 5.19, 29.52], [3.36, 7.51, 39.25], [5.64, 7.51, 36.82], [3.36, 7.52, 34.4], [5.58, 7.58, 32.16], [2.76, 7.66, 28.91], [-5.8, 7.51, 39.25], [-3.51, 7.51, 36.82], [-5.8, 7.52, 34.4], [-3.59, 7.52, 31.76], [-5.89, 7.55, 29.64], [-3.51, 9.8, 39.25], [-1.22, 9.8, 36.82], [-3.51, 9.81, 34.4], [-1.26, 9.77, 32.07], [-3.53, 10.04, 29.42], [-1.22, 12.09, 39.25], [1.07, 12.09, 36.82], [-1.22, 12.1, 34.4], [1.13, 12.04, 32.24], [-1.18, 12.25, 29.91], [-3.51, 5.22, 39.25], [-1.22, 5.22, 36.82], [-3.51, 5.23, 34.4], [-1.23, 5.32, 31.87], [-2.58, 6.04, 28.85], [-1.22, 7.51, 39.25], [1.07, 7.51, 36.82], [-1.22, 7.52, 34.4], [1.16, 7.64, 31.82], [-0.86, 8.43, 29.41], [1.07, 9.8, 39.25], [3.36, 9.8, 36.82], [1.07, 9.81, 34.4], [3.43, 9.88, 31.65], [1.82, 11.34, 29.39]], "relaxed_positions_A": [[1.2, 4.65, 6.84], [-1.22, 9.1, 6.83], [-0.01, 3.44, 8.0], [-0.0, 0.01, 8.69], [3.43, 3.44, 8.69], [-3.43, 6.87, 9.56], [-4.67, 8.11, 10.66], [4.67, 5.63, 10.66], [1.24, 4.68, 10.92], [-1.25, 9.06, 10.93], [-0.0, 3.43, 12.04], [0.0, 0.0, 12.9], [3.43, 3.43, 12.9], [-3.43, 6.87, 13.77], [-4.67, 8.1, 14.89], [4.67, 5.64, 14.89], [1.23, 4.67, 15.08], [-1.23, 9.07, 15.08], [0.0, 3.43, 16.2], [0.0, 0.0, 17.07], [3.43, 3.43, 17.07], [-3.43, 6.87, 17.93], [-4.67, 8.1, 19.05], [4.67, 5.64, 19.05], [1.23, 4.67, 19.24], [-1.23, 9.07, 19.24], [0.0, 3.43, 20.37], [0.0, 0.0, 21.23], [3.43, 3.43, 21.23], [-3.41, 6.84, 22.1], [-4.67, 8.11, 23.15], [4.69, 5.62, 23.14], [1.25, 4.7, 23.39], [-1.23, 9.02, 23.41], [-0.02, 3.47, 24.48], [6.87, 6.87, 25.32], [3.43, 3.43, 25.31], [-3.55, 6.99, 26.43], [-4.92, 8.37, 27.21], [4.96, 5.33, 27.15], [1.2, 11.52, 6.84], [-1.22, 2.23, 6.83], [-0.01, 10.31, 8.0], [-0.0, 6.88, 8.69], [-3.44, 3.44, 8.69], [3.44, 6.87, 9.56], [2.2, 8.11, 10.66], [-2.19, 5.63, 10.66], [1.24, 11.54, 10.92], [-1.25, 2.19, 10.93], [-0.0, 10.3, 12.04], [0.0, 6.87, 12.9], [3.43, 10.3, 12.9], [3.43, 6.87, 13.77], [2.2, 8.1, 14.89], [-2.2, 5.64, 14.89], [1.23, 11.53, 15.08], [-1.23, 2.2, 15.08], [0.0, 10.3, 16.2], [0.0, 6.87, 17.07], [3.43, 10.3, 17.07], [3.43, 6.87, 17.93], [2.2, 8.1, 19.05], [-2.2, 5.64, 19.05], [1.23, 11.53, 19.24], [-1.23, 2.2, 19.24], [0.0, 10.3, 20.37], [0.0, 6.87, 21.23], [3.43, 10.3, 21.23], [3.42, 6.88, 22.1], [2.2, 8.09, 23.28], [-2.2, 5.63, 23.28], [1.26, 11.55, 23.39], [-1.26, 2.2, 23.4], [0.05, 10.26, 24.49], [0.0, 6.83, 25.55], [-3.46, 3.41, 25.49], [3.58, 6.7, 26.37], [1.11, 9.21, 27.54], [-1.13, 4.41, 27.5], [-1.22, 3.03, 39.5], [1.07, 3.03, 37.07], [-1.22, 3.03, 34.65], [1.02, 3.13, 32.15], [-1.57, 2.48, 29.37], [1.07, 5.32, 39.5], [3.36, 5.32, 37.07], [1.07, 5.32, 34.65], [3.4, 5.36, 32.12], [0.98, 5.25, 29.6], [3.36, 7.61, 39.5], [5.65, 7.61, 37.07], [3.36, 7.61, 34.65], [5.62, 7.65, 32.29], [2.83, 7.61, 28.84], [-5.8, 7.61, 39.5], [-3.51, 7.61, 37.07], [-5.8, 7.61, 34.65], [-3.6, 7.48, 31.87], [-5.96, 7.63, 29.71], [-3.51, 9.9, 39.5], [-1.22, 9.9, 37.07], [-3.51, 9.9, 34.65], [-1.22, 9.79, 32.2], [-3.53, 10.0, 29.61], [-1.22, 12.19, 39.5], [1.07, 12.19, 37.07], [-1.22, 12.19, 34.65], [1.1, 12.08, 32.34], [-1.21, 12.22, 29.84], [-3.51, 5.32, 39.5], [-1.22, 5.32, 37.07], [-3.51, 5.32, 34.65], [-1.25, 5.41, 32.04], [-2.7, 6.02, 28.84], [-1.22, 7.61, 39.5], [1.07, 7.61, 37.07], [-1.22, 7.61, 34.65], [1.21, 7.67, 32.03], [-0.79, 8.34, 29.45], [1.07, 9.9, 39.5], [3.36, 9.9, 37.07], [1.07, 9.9, 34.65], [3.42, 9.96, 31.83], [1.71, 11.21, 29.37]], "largest_force_eV_per_A": 0.077}, "notes_on_the_results": {"known_limit": "Against measurements of liquid metals on crystals with a gap, this method's works of separation did worse than predicting no change. They are those of ideal, clean faces, and can be many times the measured ones, above all on diamond, SiC and nitrides. ", "warnings": ["BaS₃'s bare levels, and so the dipole, are those of its partly filled plane, and may be far from a real surface's. So may the line-up, where the crystals hardly bond.", "The joined cell has rearranged, moving an atom of S in BaS₃ by 1.6 Å and an atom of In in In by 1.5 Å, and another search could end elsewhere.", "The crystals have begun to react or mix, and the values include that. These atoms have lost at least half of their shortest bonds to their own crystal, and are bonded to the other: 4 S of BaS₃ (from S to In).", "The calculated cell of In differs in shape from its measured one by over 5%, so the fit and the strains may not be the real crystal's."]}, "run_times": ["structure search with the learned potential PET-MAD and D3 (125 atoms): 165 s on 16 vCPUs (Intel Xeon).", "r²SCAN+rVV10 potentials and edges of a bulk crystal in our DFT code (8 atoms): 10 s on 16 vCPUs (Intel Xeon).", "HSE06 band edges of a bulk crystal in our DFT code (8 atoms): 15 s on 16 vCPUs (Intel Xeon).", "r²SCAN+rVV10 relaxation of a slab in our DFT code, 3 runs (45 to 125 atoms): 50 to 363 s each on 16 vCPUs (Intel Xeon).", "r²SCAN+rVV10 single point of a slab in our DFT code, 3 runs (45 to 125 atoms): 46 to 472 s each on 16 vCPUs (Intel Xeon)."]}